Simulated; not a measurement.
{"formula": "BaCaNb4O12", "space_group": "P4/mmm", "property": "band gap", "method": {"name": "HSE06, without phonons or spin–orbit coupling, but for the values that name the coupling", "program": "dft", "known_error": "In our tests on 25 oxides of early transition metals to which it gave 2 to 4 eV, HSE06 missed the measured gap, mostly an edge of absorption, by 0.4 eV on average, and was usually too wide."}, "notes": ["Whether the gap is direct is left open, since the calculated cell is nearly 4 copies of a smaller one, whose bands it folds together."], "values": {"band_gap_eV": 2.79, "gap_type": null, "least_direct_gap_eV": null, "band_gap_with_spin_orbit_eV": 2.75}, "structure": {"cell": {"a": 5.607, "c": 7.923}, "sites": [["Ba", "1a", 0, 0, 0], ["Ca", "1d", 0.5, 0.5, 0.5], ["Nb", "4i", 0, 0.5, 0.2533], ["O", "2e", 0, 0.5, 0.5], ["O", "2f", 0, 0.5, 0], ["O", "8r", 0.253, 0.253, 0.2574]], "relaxed_in": "r²SCAN", "starting_structure": "a calculated one from the Materials Project"}, "ground_state": {"method": "r²SCAN", "program": "dft", "energy_above_hull_meV_per_atom": 113, "band_gap_eV": 1.9, "magnetic_order": "none"}, "notes_on_the_results": {"notes": ["The gap with spin–orbit coupling is HSE06's, less the 0.04 eV that the coupling takes from the gap in r²SCAN on this structure.", "The remaining notes are on the crystal's structure and ground state.", "The crystal's relaxation began in space group Cmmm with 18 atoms in the primitive cell, and ended within 0.03 Å of the higher symmetry of space group P4/mmm."]}, "run_times": {"this_property": ["HSE06 single point (18 atoms, 32 k-points): 11 s on 16 vCPUs (AMD EPYC).", "r²SCAN+SOC single point with band energies (18 atoms, 32 k-points, with a search for the band edges over many further k-points): 11 s on 16 vCPUs (AMD EPYC).", "Together these used 5.9 vCPU-minutes.", "Of these, the runs added for a study of the band edges with spin–orbit coupling (methods run: r²SCAN+SOC) used 2.9 vCPU-minutes.", "A calculation may also rest on runs that weren't added for it."]}}